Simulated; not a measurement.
{"step": "SiF2N(CH3)2* → N(CH3)2* + SiF2*", "face": "hexagonal MoSi₂(10-11)", "about": "Part of a network of reactions for the thermal atomic layer deposition of MoSi2 on itself. The slab was cut from the crystal at rev-vdW-DF2's lattice (a = 4.612, c = 6.600 Å), and is 6.8 Å thick, with its lowest 45% of atoms held and Si outermost. In rev-vdW-DF2 it had the lowest surface energy, by only 0.7%, of 24 endings of 6 low-index faces that aren't polar, each in its smallest cell, at chemical potentials midway between those of the film's equilibria with its two neighbouring solids. In rev-vdW-DF2's tests of this slab with Cl, CO and an adatom, a finer k-mesh than the energies' moved an energy of adsorption by up to 0.02 eV (1.5%), a wider cell (where the site was the same) by 0.02 eV (1.3%), and more held layers by 0.03 eV (2.0%), where the percentages are of those energies' mean size. The solid MoSi2 of a cycle's reactions is the usual form, against which this one's static energy is +0.028 eV an atom in rev-vdW-DF2. The film is taken to be this form of the crystal, though it may grow in another, or be amorphous.", "method": "Plane-wave PAW DFT in our DFT code. rev-vdW-DF2 made the structures and vibrations, from starts that learned potentials proposed, and r²SCAN+rVV10, optB88-vdW and RPBE are single points on those structures. optB88-vdW is close kin to rev-vdW-DF2, so their agreement shows little, and RPBE has no dispersion, so it binds large fragments too weakly. A star marks what is adsorbed. Each fragment is alone in its cell on a clean face, where a film that grows is crowded and rough. Energies are electronic, with no zero-point energy unless they say so. The slab is Mo18Si42, with its lowest 27 atoms held, in a cell of 1.07 nm² by 25 Å, with a dipole correction. Its k-mesh is 2×2 shifted for structures and 3×3 for energies, which are extrapolated from a Gaussian smearing of 0.2 eV. Each energy had a search for lower electronic states. rev-vdW-DF2's also tested for a magnet, and the other methods have spin only where it found one. Wavenumbers are with the slab held still, so by the reduced mass the stretch of a bond to one of its atoms is too low, by up to about half where that atom is much the lighter. Reactants and products are each at their lowest found, and apart, from runs that aren't among those timed here. Atoms count as bonded within 1.22 times the sum of their covalent radii plus 0.1 Å, and hollows of different stacking aren't told apart.", "search": "The learned potential PET-MAD began 18 scans and 40 guesses with the bonds half made, and refined the lowest, which it also tried at 24 other places. Another learned potential climbed from 32 copies of the lowest tops. DFT tried 4 of the lowest paths, and a lower one may exist. Moves between sites and conformers are taken to be faster than the step. One calculator jumped between all these structures, which is the likely cause of any warning on its trajectory's energy.", "known_errors": ["Against 15 barriers of small molecules on Ru, Rh, Ir and NiAl, derived from measurements (three are those of functionals that match molecular beams, one of them RPBE), the mean absolute error was 0.41 eV (46% of the mean size) in rev-vdW-DF2, 0.50 (55%) in r²SCAN+rVV10, 0.35 (39%) in optB88-vdW and 0.16 (18%) in RPBE. On average rev-vdW-DF2 put the 7 from the gas 0.56 eV (77%) too low, the 5 splittings on the surface 0.29 eV (31%) too low and the 3 recombinations 0.28 eV (22%) too high. In rev-vdW-DF2, 29 differences between them of over 0.2 eV (0.87 on average) were 58% off, and 86% had the right sign. So rev-vdW-DF2 missed our pass mark (0.2 eV and 25%, with differences under 50% off and 85% right in sign). RPBE met it. Trends between faces are barely tested. No measured case had a halogen, a precursor or a large ligand, or was on Mo or a silicide.", "A random 162 steps were searched again on PET-MAD alone, about three times as hard and from another seed. In rev-vdW-DF2 its top was over 0.1 eV lower (about 14% of a typical barrier) in 24, and that much higher in 11. Only 10 of the lower ones were converged saddles that lead to the products, and those were at most 0.5 eV lower.", "As a test of the program alone, VASP made r²SCAN+rVV10 single points on the same structures for 1099 steps of smaller fragments without spin. Its barriers differed from our DFT code's by a mean 0.004 eV (0.6% of their mean size), and by at most 0.03."], "outcome": "The top is a saddle that was converged on DFT's forces, with a negative curvature along its mode. DFT relaxations from its two sides gave the structures before and after it. Those could stop at 0.05 eV/Å, so either may be a shelf and no true minimum.", "top_above_the_reactants_eV": {"rev-vdW-DF2": 0.7, "r²SCAN+rVV10": 0.83, "optB88-vdW": 0.67, "RPBE": 0.69, "range": "0.16 eV, 22% of their mean size (0.16 eV without RPBE)"}, "reaction_energy_eV": {"rev-vdW-DF2": 0.09, "r²SCAN+rVV10": 0.1, "optB88-vdW": 0.11, "RPBE": -0.03, "range": "0.14 eV, of values near zero (0.02 eV without RPBE)", "signs": "too near zero to tell"}, "rates": {"about": "By transition-state theory, at kT/h over the highest in free energy of the top and the two sides, with no tunnelling, diffusion or count of equivalent paths. Where two fragments meet, a constant is per site, and is to be multiplied by both coverages. The adsorbate's atoms vibrate harmonically on a rigid slab, with imaginary modes and those under 50 cm⁻¹ raised to that, which understates the entropy of what is loosely bound.", "°C": [200, 300, 400], "forward": {"rev-vdW-DF2_zero_point_change_to_the_top_eV": -0.05, "rev-vdW-DF2_prefactor_over_the_top_at_300_°C_per_s": "9.2e+12", "log10_rate_constant_per_s": {"rev-vdW-DF2": [6.0, 7.3, 8.2], "r²SCAN+rVV10": [4.6, 6.1, 7.2], "optB88-vdW": [6.3, 7.5, 8.4], "RPBE": [6.1, 7.3, 8.2], "range": [1.7, 1.4, 1.2], "range_without_RPBE": [1.7, 1.4, 1.2]}}, "backward": {"rev-vdW-DF2_zero_point_change_to_the_top_eV": -0.01, "rev-vdW-DF2_prefactor_over_the_top_at_300_°C_per_s": "1.5e+12", "log10_rate_constant_per_s": {"rev-vdW-DF2": [5.8, 6.9, 7.7], "r²SCAN+rVV10": [4.5, 5.8, 6.7], "optB88-vdW": [6.3, 7.3, 8.1], "RPBE": [4.6, 5.9, 6.8], "range": [1.8, 1.5, 1.4], "range_without_RPBE": [1.8, 1.5, 1.4]}}}, "in_rev-vdW-DF2": {"apart": {"SiF2N(CH3)2*": "N to 1 Si; Si to 1 Mo and 1 Si", "N(CH3)2*": "N to 2 Si", "SiF2*": "Si to 1 Mo and 1 Si"}, "along_the_path": {"before": {"eV_against_the_top_on_the_structures_mesh": -0.34, "parting_N5–Si10_Å": 2.01, "bonded": "N to 1 Si; Si to 1 Mo and 1 Si"}, "top": {"eV_against_the_top_on_the_structures_mesh": 0.0, "parting_N5–Si10_Å": 2.86, "bonded": "N to 1 Si; Si to 1 Mo and 1 Si"}, "after": {"eV_against_the_top_on_the_structures_mesh": -0.23, "parting_N5–Si10_Å": 3.72, "bonded": "N to 1 Si; Si to 1 Mo and 1 Si"}}, "at_the_top": {"bonds_to_the_slab_Å": {"N5–Si(s)": [1.83], "Si10–Mo(s)": [2.44], "Si10–Si(s)": [2.65]}, "own_bonds_Å": {"C1–N5": 1.48, "N5–C6": 1.47, "Si10–F11": 1.62, "Si10–F12": 1.62}, "bader_charge_e": -0.76, "bader_charges_e": {"C1": 0.29, "N5": -1.36, "C6": 0.32, "Si10": 1.65, "F11": -0.87, "F12": -0.86}, "work_function_eV": {"clean": 5.07, "with_it": 4.87}, "d_band_centre_of_the_bonded_atoms_when_clean_eV": -0.1, "largest_move_of_a_slab_atom_Å": 0.34, "wavenumbers_cm-1": "87i 81 95 108 127 163 170 199 207 243 275 289 315 357 390 513 791 814 896 1014 1070 1102 1117 1199 1383 1408 1414 1425 1434 1446 2878 2887 2958 2971 3006 3018", "structure_Å": "C1 0.00 0.00 2.25; H2 -0.06 -1.08 2.49; H3 0.07 0.57 3.19; H4 -0.92 0.28 1.73; N5 1.19 0.29 1.42; C6 2.37 -0.12 2.19; H7 2.41 0.45 3.13; H8 2.34 -1.19 2.44; H9 3.30 0.09 1.63; Si10 1.63 3.11 1.18; F11 2.94 2.62 2.00; F12 0.79 3.65 2.44; Si(s) 1.03 -0.17 -0.34; Mo(s) 1.73 3.84 -1.15; Si(s) -0.64 2.43 -0.01"}}, "run_times": ["a search for a fragment's poses with the learned potential PET-MAD (72 atoms): 670 s on 16 vCPUs (AMD EPYC).", "a search for a step's saddles with the learned potential PET-MAD (72 atoms): 799 s on 16 vCPUs (AMD EPYC).", "rev-vdW-DF2 search for a saddle and its ends in our DFT code, with the learned potential PET-MAD choosing the steps, 2 runs (72 atoms): 241 to 616 s each on 16 vCPUs (AMD EPYC).", "rev-vdW-DF2 relaxation of a slab in our DFT code (60 atoms): 35 s on 16 vCPUs (Intel Xeon).", "rev-vdW-DF2 single point on a slab in our DFT code, with a search for lower electronic states, 3 runs (60 to 72 atoms): 21 to 222 s each on 16 vCPUs (AMD EPYC, Intel Xeon).", "r²SCAN+rVV10 single point on a slab in our DFT code, with a search for lower electronic states, 2 runs (60 to 72 atoms): 94 to 140 s each on 16 vCPUs (AMD EPYC, Intel Xeon).", "optB88-vdW single point on a slab in our DFT code, with a search for lower electronic states, 2 runs (60 to 72 atoms): 30 to 38 s each on 16 vCPUs (AMD EPYC, Intel Xeon).", "RPBE single point on a slab in our DFT code, with a search for lower electronic states, 2 runs (60 to 72 atoms): 28 to 33 s each on 16 vCPUs (AMD EPYC, Intel Xeon).", "searches for saddles and their ends with a learned potential, and not DFT (72 atoms): 38 s on one shared H100.", "rev-vdW-DF2 force constants of an adsorbate by finite differences in our DFT code, 2 runs (72 atoms): 367 to 597 s each on 16 vCPUs (AMD EPYC, Intel Xeon)."]}